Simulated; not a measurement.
{"formula": "Fe4NiPt5", "space_group": "P4/mmm", "property": "Bader charges", "method": {"name": "r²SCAN, with Bader's analysis of the density", "program": "our DFT code", "known_error": "In our tests on over 100 crystals, our DFT code's and VASP's mean charges of an element differed by 0.01 e in the median, and by about 0.3 e at most, in perchlorates, where our DFT code's match a calculation with all the electrons."}, "notes": ["Sites are numbered by element in the order of the structure's list, and are given only where an element's atoms differ by 0.05 e or more.", "A Bader charge is not an oxidation state: in a salt it's usually smaller, and in an alloy it also counts how the atoms share the space.", "Our own script averages the atoms' charges, and gives any maximum of the density on a bond between two like atoms of a non-metal or metalloid to those atoms.", "Electrons between the atoms, as in an electride, count as an atom's unless the density has a maximum there.", "The values leave out spin–orbit coupling.", "The remaining notes are on the crystal's structure and ground state.", "r²SCAN puts the magnetic metals Cr, Fe and Co too low in energy beside many of their compounds, so one that has been made can seem unstable, most of all where that element is among its competing phases.", "r²SCAN can give a metal moments that are too large, or that the real one lacks, and can choose the wrong order."], "structure": {"cell": {"a": 2.723, "c": 18.537}, "sites": [["Fe", "2g", 0, 0, 0.1974], ["Fe", "2g", 0, 0, 0.3992], ["Ni", "1a", 0, 0, 0], ["Pt", "1d", 0.5, 0.5, 0.5], ["Pt", "2h", 0.5, 0.5, 0.0973], ["Pt", "2h", 0.5, 0.5, 0.2983]], "relaxed_in": "r²SCAN", "starting_structure": "a calculated one from the Alexandria database"}, "values": {"mean_charges_e": {"Fe": 0.78, "Ni": 0.4, "Pt": -0.7}, "charges_of_unlike_sites_e": {"Pt1": -0.77, "Pt2": -0.6, "Pt3": -0.77}, "mean_basin_volumes_Å3": {"Fe": 10.0, "Ni": 10.2, "Pt": 17.4}}, "ground_state": {"method": "r²SCAN", "program": "our DFT code", "energy_above_hull_meV_per_atom": 31, "magnetic_order": "ferromagnetic"}, "run_times": {"this_property": ["Our DFT code, r²SCAN single point with Bader charges (10 atoms, 676 k-points, spin-polarised): 47 s on 16 vCPUs (AMD EPYC)."]}}